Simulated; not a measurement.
{"formula": "Sc6Mg5In", "space_group": "Cmmm", "property": "magnetic moments under pressure", "method": {"name": "r²SCAN, from cells of slightly less and more volume with the shape and atoms relaxed, at 0 K", "program": "dft", "known_error": "In our tests of r²SCAN on three strongly magnetic metals, the net moment's fall with pressure was within 12% of the measured one in two of them, but three times too small in YFe₂, and in 29 crystals whose d ln m/d ln V was 1 or more, another meta-GGA found no magnetic order in half, and typically differed by a factor of two in the rest."}, "caution": "The crystal's structure or ground state is in some doubt; see the notes after the results.", "values": {"log_moment_slope_with_log_volume": 1.66, "hydrostatic_bulk_modulus_GPa": 55.1}, "structure": {"cell": {"a": 5.082, "b": 15.257, "c": 7.111}, "sites": [["Sc", "4k", 0, 0, 0.2497], ["Sc", "8n", 0, 0.3337, 0.2498], ["Mg", "2b", 0.5, 0, 0], ["Mg", "4i", 0, 0.1665, 0], ["Mg", "4j", 0, 0.1698, 0.5], ["In", "2c", 0.5, 0, 0.5]], "relaxed_in": "r²SCAN", "starting_structure": "a calculated one from the Alexandria database"}, "ground_state": {"method": "r²SCAN", "program": "dft", "energy_above_hull_meV_per_atom": 3, "magnetic_order": "antiferromagnetic", "kind_of_order_is_decided_in_this_method": false}, "notes_on_the_results": {"notes": ["With 2% less and more volume (steps of 0.02 in ln V), and the shape and atoms relaxed, in the same magnetic order, the pressure changes by +1.15 and −1.06 GPa, which is a bulk modulus of 55.1 GPa. Each 1% of volume changes a by 0.34%, b by 0.34% and c by 0.32%.", "The integral of the spin density's size, which is 0.18 μB per atom, changes by −3.40% when squeezed and by +3.25% when stretched, so d ln m/d ln V is 1.66.", "The remaining notes are on the crystal's structure and ground state.", "The magnetic order is undecided, since the lowest states are too close to rank with confidence. DFT often gives a metal weak moments that the real one lacks, so this one's may not be real.", "In its magnetic order, a distortion strains the crystal by up to 1.0% and shifts atoms by up to 0.01 Å, which is averaged out in the structure that is given."]}, "run_times": {"this_property": ["r²SCAN relaxation in a fixed cell, 7 runs (24 atoms, 160 k-points, spin-polarised): from 77 s (1 step) to 11 min (6 steps) on 16 vCPUs (AMD EPYC), summing to 24 min."]}}